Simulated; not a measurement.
{"formula": "Rb2U3SnS8", "space_group": "R3m", "property": "band gap", "method": {"name": "HSE06, without phonons or spin–orbit coupling", "program": "dft", "known_error": "We have no test on such magnets, and in our tests on four magnetic dioxides of actinides HSE06 missed the measured gap by 0.3 eV on average."}, "notes": ["The least direct gap is taken within one spin.", "HSE06 with spin–orbit coupling isn't set up here for magnets.", "Spin–orbit coupling, which is left out, splits a partly filled f shell, and may change this gap markedly.", "Coordinates of k are in the reciprocal axes of the conventional cell.", "The remaining notes are on the crystal's structure and ground state.", "A partly filled 5f shell has several states in r²SCAN, and a calculation can end in one that is up to 0.1 eV per atom above the lowest, with another gap and another ranking of the magnetic orders.", "The ground state's moments on uranium are the spins alone, without the orbital moments that spin–orbit coupling brings. The real moments on uranium, and their order, may be quite different, or they may vanish.", "r²SCAN puts the filled 5f levels of uranium too high and the empty ones too low, so the real gap may be much wider than r²SCAN's.", "The ground state's two gaps alone don't show whether spin–orbit coupling has inverted the bands.", "r²SCAN+rVV10 can choose the wrong magnetic order, or give one to a crystal that really has none."], "caution": "Some of these results are doubtful; see the notes after them.", "structure": {"cell": {"a": 8.094, "c": 23.879}, "sites": [["Rb", "3a", 0, 0, 0], ["Rb", "3a", 0, 0, 0.3605], ["U", "9b", 0.1645, 0.8355, 0.1959], ["Sn", "3a", 0, 0, 0.7542], ["S", "3a", 0, 0, 0.1349], ["S", "3a", 0, 0, 0.5855], ["S", "9b", 0.1637, 0.8363, 0.4662], ["S", "9b", 0.181, 0.819, 0.9212]], "relaxed_in": "r²SCAN+rVV10", "starting_structure": "a calculated one from the Alexandria database"}, "values": {"band_gap_eV": 2.15, "gap_type": "indirect, but nearly direct", "valence_top_at": "Γ", "conduction_bottom_at": "zone-boundary point k = (0, 0, 1.5)", "least_direct_gap_eV": 2.16, "least_direct_gap_at": "zone-boundary point k = (0, 0, 1.5)", "band_gap_with_spin_orbit_eV": null}, "ground_state": {"method": "r²SCAN+rVV10", "program": "dft", "energy_above_hull_meV_per_atom": 83, "band_gap_eV": 0.39, "band_gap_with_spin_orbit_eV": 0.3, "magnetic_order": "ferromagnetic", "kind_of_order_is_decided_in_this_method": false}, "notes_on_the_results": {"notes": ["Both edges belong to the majority spin.", "HSE06's state is the lower of two that were found with the d or f orbitals filled differently, by 3 meV per atom.", "The remaining notes are on the crystal's structure and ground state.", "The magnetic order is undecided, since the lowest states are too close to rank with confidence."]}, "run_times": {"this_property": ["HSE06 single point with band energies, 2 runs (14 atoms, 16 k-points, bands at 4 k-points, spin-polarised): 4.9 to 12 min each on 16 vCPUs.", "PBEsol+U single point, 3 runs (14 atoms, 9 k-points, spin-polarised): 45 s to 6.0 min each on 4 vCPUs (Intel Xeon), summing to 10 min.", "PBEsol+U search for the lowest filling of the orbitals (14 atoms, 9 k-points, spin-polarised, light settings): 8.8 min on 4 vCPUs (Intel Xeon).", "Together these used 5.7 vCPU-hours."]}}